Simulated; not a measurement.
{"capacitor": "A film of polar (Pca2₁) Hf₀.₅Zr₀.₅O₂ (001), 8 cation planes thick, at the polar bulk's lattice, between Ag(110) electrodes", "model": "It's a periodic stack at 0 K, which starts as one domain with abrupt, coherent interfaces, though the search may move their outermost anions. One slab of the electrode joins the film's top to the next image's bottom, which shorts the capacitor. The cell's area is 79.2 Å², each plane has 6 of the film's cations, and the electrodes are strained onto it. The alloy is one ordered arrangement, with the same composition in every layer, so its gap can differ from a random alloy's. Unless a change is named, the film starts stoichiometric, with each face ending in half of a plane of O, one for each outermost cation. Polarisation is counted from the cubic fluorite's, with every O kept between its two planes of cations.", "method": "Plane-wave PAW DFT in VASP 6.6.1 at 520 eV, with 2 irreducible k-points, Gaussian smearing of 0.15 eV and no spin. For each face the learned potential PET-MAD proposed structures, from a basin-hopping search of the registry and the outermost atoms' places, at one orientation of the electrode. Where it found several low ones, they were ranked by three DFT steps each, in a film of 6 cation planes whose middle was held as in the bulk. The whole stack's atoms and its third cell vector were then relaxed in r²SCAN+rVV10, with PET-MAD proposing the steps. Every other method is a single point on that structure. A barrier is the distance from the Fermi level to the film's band edge, extrapolated to its outermost cations along the straight line of the electrostatic potential at its middle's atoms, whose slope is the field. In a polar (001) fluorite that line is fitted with a tail from each face, which falls to 31% a plane, so its field is the one that the middle would have without the faces' distortions. r²SCAN+rVV10's edges are those of a crystal that repeats the film's middle, on a Γ-centred mesh and without spin–orbit coupling. Each other method's edges are those, moved by its difference from r²SCAN+rVV10 in the bulk. r²SCAN+rVV10, PBEsol, LDA and RPBE, whose gaps are too small, are each self-consistent in the whole stack, as is TASK, whose gap is wider. The values with HSE06's edges keep r²SCAN+rVV10's potential and Fermi level in the stack. The polarisation is the Berry phase of the crystal that repeats the middle, and the displacement field adds the electrons' response to the film's field, by PBEsol's optical permittivity. A layer's offset is null where it lacks a fifth or more of the bulk's anions. A contact is a pair within 1.2 times the sum of its covalent radii, and isn't a bond where anions lie between two metals.", "known_errors": "These ideal interfaces miss our marks against measured ones, which are rough, oxidised and full of defects. Our 52 barriers with HSE06's edges are a mean of 0.6 eV (28%) off, counting three that we couldn't calculate as wholly wrong, and their changes between electrodes 0.47 eV (94%), with 71% of signs right. In GaN the Fermi level always came out too near the valence band, by up to 1.2 eV. In our own tests, HSE06 in the whole stack differed from its edges alone by a mean of 0.15 eV, and by up to 0.7 (25%). An electrode twice as thick moved two stacks' barriers by up to 0.07 eV (3%), and Quantum ESPRESSO matched VASP's PBEsol barriers to a mean of 0.01 eV (under 1%). The barriers' changes on switching also miss our mark. Eight are a mean of 0.7 eV (130%) from measured ones, which is worse than guessing no change. SrRuO₃'s screening length on BaTiO₃ is 2.1 and 3.4 times two measured ones. An electrode twice as thick moved two stacks' changes by 0.05 eV (14 and 10%). Faces of nearly the same energy can have very different barriers, and the search can miss a lower one. Between HfO₂, Hf₀.₅Zr₀.₅O₂ and ZrO₂ on one electrode, beyond the usual shift between those films, 30% of the barriers differed by over 0.25 eV (14% of their mean), and the worst by 2.5 eV, which can reverse the change on switching. So such a difference may come from the face that was found, and not from the film or electrode.", "numerical_checks": "The relaxation took 18 DFT points, and left a largest force of 0.023 eV/Å. With the faces' tails fitted, r²SCAN+rVV10's voltage across the film, as the top's barrier less the bottom's, is -0.47 V, where a plain line gives -0.63. A single point with spin ended with no moment over 0.05 µB. A finer k-mesh moves PBEsol's barriers by up to 0.076 eV (1.9% of its gap), and the voltage across the film from -0.490 to -0.481 V (by 2%).", "doubts": ["The electrode is strained by up to 6.8%.", "Some of these results are doubtful; see the notes after them."], "the_film's_bulk": {"lattice": "stress-free", "atoms_in_its_cell": 12, "that_cell's_r²SCAN+rVV10_edges_A": [5.245, 5.035, 5.057], "angles_deg": [90.0, 90.0, 90.0], "gaps_eV": {"r²SCAN+rVV10": 4.59, "PBEsol": 4.03, "LDA": 3.97, "RPBE": 4.14, "TASK": 5.33, "HSE06": 5.75}, "the_polar_phase's_r²SCAN+rVV10_polarisation_across_the_film_uC_per_cm2": 54.7, "its_PBEsol_optical_permittivity": 5.22}, "the_electrodes": {"crystal": "fcc Ag", "face": "Ag(110)", "r²SCAN+rVV10_bulk_a_b_c_A": [4.084, 4.084, 4.084], "principal_strains_to_fit_the_film_percent": [6.8, 4.9], "atomic_planes": 6, "atoms_in_its_first_plane": {"Ag": 6}}, "on_switching": {"about": "The downward state is the upward one inverted. Each polarity has its own lowest interfaces, so these include any change in their bonding or registry, which a real electrode may not follow. The effective screening length is ε₀ times the barrier's change over the displacement field's, and is negative where that bonding outweighs the imperfect screening.", "either_electrode": {"electron_barrier_with_the_polarisation_pointing_away_less_towards_it_eV": {"r²SCAN+rVV10": 0.47, "PBEsol": 0.49, "LDA": 0.51, "RPBE": 0.47, "TASK": 0.51, "the_methods_agree_in_sign": "yes", "PBEsol_on_a_finer_k-mesh": 0.48}, "r²SCAN+rVV10_effective_screening_length_A": 0.043}}, "polarised_upwards": {"outcome": "It stays polar, with 91% of the bulk's polarisation across its middle.", "between_the_outermost_cation_planes_A": 17.66, "barriers_at_the_bottom_and_top_eV": {"HSE06's edges on r²SCAN+rVV10's line-up": {"for_electrons": [3.14, 2.67], "for_holes": [2.65, 3.13]}, "r²SCAN+rVV10": {"for_electrons": [2.72, 2.25], "for_holes": [1.92, 2.39]}, "PBEsol": {"for_electrons": [2.47, 1.98], "for_holes": [1.6, 2.09]}, "LDA": {"for_electrons": [2.44, 1.92], "for_holes": [1.58, 2.1]}, "RPBE": {"for_electrons": [2.5, 2.02], "for_holes": [1.69, 2.16]}, "TASK": {"for_electrons": [3.07, 2.57], "for_holes": [2.3, 2.8]}, "PBEsol_on_a_finer_k-mesh": {"for_electrons": [2.54, 2.06], "for_holes": [1.53, 2.01]}}, "upward_field_in_the_film_MV_per_cm": {"r²SCAN+rVV10": -2.7, "PBEsol": -2.8, "LDA": -2.9, "RPBE": -2.7, "TASK": -2.9}, "r²SCAN+rVV10_in_the_middle": {"upward_polarisation_of_its_structure_at_no_field_uC_per_cm2": 49.8, "upward_displacement_field_uC_per_cm2": 48.5, "strain_across_the_film_percent": -0.1}, "r²SCAN+rVV10_cation_planes_from_the_bottom": {"height_A": [0.0, 2.62, 5.19, 7.72, 10.25, 12.77, 15.28, 17.66], "cations'_offset_above_their_layer's_anions_A": [null, 0.28, 0.26, 0.27, 0.28, 0.28, 0.32, null], "that_offset_in_the_bulk_A": [0.29, 0.29, 0.29, 0.29, 0.29, 0.29, 0.29, 0.29], "states_at_the_Fermi_level_per_eV_and_cation": [0.0026, 0.00018, 1.5e-05, 2e-06, 1.2e-05, 0.00017, 0.0013, 0.026], "nearest_phase_of_each_pair_of_neighbouring_layers": ["polar upwards, but distorted", "polar upwards", "polar upwards", "polar upwards", "polar upwards", "polar upwards", "polar upwards"], "cations'_mean_Bader_charge_e": [2.6, 2.66, 2.67, 2.67, 2.67, 2.68, 2.67, 2.51]}, "r²SCAN+rVV10_interfaces": {"bottom": {"outermost_cations_to_the_electrode's_first_plane_A": 3.17, "that_plane's_buckling_A": 0.57, "outermost_non-metals'_heights_beyond_those_cations_A": {"O": [1.1, 1.11, 1.13, 1.15, 1.22, 1.26]}, "contacts_from_the_film_to_the_electrode": [{"pair": "O–Ag", "per_nm2": 8.8, "shortest_and_mean_A": [2.18, 2.28]}, {"pair": "Zr–Ag", "per_nm2": 5.0, "shortest_and_mean_A": [3.12, 3.49]}, {"pair": "Hf–Ag", "per_nm2": 5.0, "shortest_and_mean_A": [3.5, 3.62]}], "the_film_is_reconstructed_here": "Its atoms under the outermost cations lie up to 1.7 Å from the bulk's sites.", "Bader_charge_of_the_electrode's_nearer_half_e_per_nm2": 1.83, "outermost_non-metals'_mean_Bader_charges_e": {"O": -1.26}, "search": "PET-MAD relaxed 192 structures, and DFT tried 4. In J/m² over the chosen one they had 0.00, 0.08, 0.05, 0.04 in r²SCAN+rVV10, roughly, and 0.00, 0.02, 0.04, 0.05 on PET-MAD."}, "top": {"outermost_cations_to_the_electrode's_first_plane_A": 2.46, "that_plane's_buckling_A": 0.56, "outermost_non-metals'_heights_beyond_those_cations_A": {"O": [0.1, 0.21, 0.24, 0.37, 0.38, 0.49]}, "contacts_from_the_film_to_the_electrode": [{"pair": "O–Ag", "per_nm2": 3.8, "shortest_and_mean_A": [2.36, 2.4]}, {"pair": "Zr–Ag", "per_nm2": 13.9, "shortest_and_mean_A": [2.93, 3.42]}, {"pair": "Hf–Ag", "per_nm2": 12.6, "shortest_and_mean_A": [2.93, 3.39]}], "Bader_charge_of_the_electrode's_nearer_half_e_per_nm2": -1.47, "outermost_non-metals'_mean_Bader_charges_e": {"O": -1.28}, "search": "PET-MAD relaxed 192 structures, and DFT tried 4. In J/m² over the chosen one they had 0.00, 0.01, 0.04, 0.01 in r²SCAN+rVV10, roughly, and 0.00, 0.01, 0.01, 0.01 on PET-MAD."}}, "r²SCAN+rVV10_structure": {"formula": "O96Hf24Zr24Ag36", "cell_A": [[5.245, 0.0, 0.0], [0.005, 15.105, 0.0], [1.596, -8.516, 29.389]], "only_these_atoms_are_printed": "those from 0.7 Å inside the outermost cations' planes to 3.7 Å outside", "atoms_x_y_z_A": "Ag 1.17 10.19 -3.48; Ag 1.42 5.42 -3.30; Ag 0.01 12.76 -3.18; Ag 5.07 7.74 -3.14; Ag 2.78 2.92 -3.03; Ag 4.00 0.21 -2.90; O 0.99 10.04 -1.26; O 1.18 13.01 -1.22; O 4.16 3.45 -1.15; O 1.54 5.51 -1.13; O 1.55 2.56 -1.11; O 4.05 7.74 -1.10; O 4.35 0.36 -0.65; Zr 1.98 11.40 -0.14; Zr 3.17 1.98 -0.07; Hf 0.54 3.97 -0.06; Zr 2.80 6.58 0.03; Hf 5.08 9.04 0.10; Hf 0.51 14.28 0.14; O 3.49 10.28 0.58; Hf 0.29 11.88 17.58; Hf 0.34 1.83 17.62; Hf 0.37 6.92 17.66; Zr 2.89 14.51 17.69; Zr 2.95 4.41 17.69; Zr 2.96 9.58 17.71; O 4.86 5.09 17.76; O 4.81 0.03 17.87; O 2.25 6.25 17.89; O 2.20 11.38 18.03; O 2.20 1.21 18.04; O 4.81 10.15 18.15; Ag 5.18 4.00 19.85; Ag 5.15 14.14 19.98; Ag 3.48 6.67 19.99; Ag 3.76 1.67 20.10; Ag 1.17 11.74 20.37; Ag 1.99 9.02 20.41; Ag 2.48 4.03 20.88; Ag 2.56 14.09 20.99; Ag 1.19 1.43 21.09; Ag 0.87 6.40 21.09; Ag 3.75 11.40 21.15; Ag 4.65 8.77 21.31"}}, "notes_on_the_results": {"doubts": ["In this stack, the bottom electrode's planes 1, 2, 3 and 4, counted from the film, rearranged, with atoms up to 0.9 Å (rms) from its crystal's sites.", "In this stack, the top electrode's planes 1, 2, 3 and 4, counted from the film, rearranged, with atoms up to 0.9 Å (rms) from its crystal's sites."]}, "run_times": ["r²SCAN+rVV10 relaxation of the film's bulk crystal in VASP (12 atoms): 974 s on 32 vCPUs (AMD EPYC).", "r²SCAN+rVV10, PBEsol, LDA, RPBE, TASK band edges of the film's bulk crystal in VASP (12 atoms): 110 s on 32 vCPUs (AMD EPYC).", "HSE06 band edges of the film's bulk crystal in VASP (12 atoms): 2,856 s on 32 vCPUs (AMD EPYC).", "r²SCAN+rVV10 Berry phases and PBEsol optical permittivity of the film's bulk crystal in VASP (12 atoms): 1,084 s on 32 vCPUs (AMD EPYC).", "r²SCAN+rVV10 relaxation of an electrode's bulk crystal in VASP (4 atoms): 285 s on 16 vCPUs (AMD EPYC).", "search for an interface's structure with the learned potential PET-MAD, 2 runs (108 atoms): 402 to 664 s each on 32 vCPUs (Intel Xeon).", "first relaxation of a capacitor with the learned potential PET-MAD, 8 runs (144 to 180 atoms): 22 to 39 s each on 8 vCPUs (AMD EPYC, Intel Xeon).", "r²SCAN+rVV10 relaxation of a capacitor in VASP, with steps from PET-MAD, 10 runs (144 to 180 atoms): 1,926 to 7,984 s each on 32 vCPUs (AMD EPYC, Intel Xeon).", "r²SCAN+rVV10 single point of a capacitor in VASP, with Bader charges by critic2 (180 atoms): 1,861 s on 32 vCPUs (AMD EPYC).", "PBEsol, LDA, RPBE single points of a capacitor in VASP (180 atoms): 1,719 s on 32 vCPUs (AMD EPYC).", "PBEsol single point of a capacitor in VASP (180 atoms): 1,507 s on 32 vCPUs (AMD EPYC).", "r²SCAN+rVV10 single point of a capacitor with spin in VASP (180 atoms): 2,580 s on 32 vCPUs (AMD EPYC).", "TASK single point of a capacitor in VASP (180 atoms): 1,528 s on 32 vCPUs (AMD EPYC).", "r²SCAN+rVV10 band edges and Berry phase of a crystal that repeats the film's middle in VASP (12 atoms): 86 s on 32 vCPUs (AMD EPYC)."]}